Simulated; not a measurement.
{"formula": "TlSr2MnO5", "space_group": "P4/mmm", "property": "refractive index and optical absorption", "method": {"name": "r²SCAN+U by independent particles, moved to HSE06's gap, without excitons, local fields, phonons or spin–orbit coupling", "program": "dft", "known_error": "We have no test on magnets, and in our tests on 54 other crystals with direct gaps over 1.2 eV, it missed the refractive index measured below the gap by 3% on average."}, "notes": ["In a magnet one shift for all transitions is crude, and those within an ion's own shell, which colour many such crystals, are missing. If p, d or f levels of Tl form a band edge, spin–orbit coupling mixes them, which can brighten a weak or forbidden transition, though not one that parity forbids.", "The onsets share the error of HSE06's gap. In our tests on 44 magnetic insulators of 3d metals, HSE06 missed the measured gap, mostly an edge of absorption, by 0.7 eV on average, and was usually too wide.", "The remaining notes are on the crystal's structure and ground state.", "In our tests on oxides, the gap in r²SCAN with a U missed measured ones by 0.5 eV on average, and was about as often too wide as too narrow.", "r²SCAN+U can choose the wrong magnetic order, or give one to a crystal that really has none."], "values": {"refractive_index_at_long_wavelengths": 2.32, "electronic_permittivity": 5.37, "refractive_index_at_589_nm": 2.52, "refractive_index_at_589_nm_by_polarisation": {"across c": 2.38, "along c": 2.78}, "birefringence_at_long_wavelengths": 0.257, "birefringence_at_589_nm": 0.404, "abbe_number": null, "onset_of_direct_absorption_at_1_per_μm_eV": 2.99, "onset_above_band_gap_eV": 0.88, "onset_of_direct_absorption_at_10_per_μm_eV": 3.02, "direct_absorption_at_589_nm_per_μm": 0, "efficiency_of_an_ideal_solar_cell_0.5_μm_thick_by_direct_absorption_percent": 3.2}, "structure": {"cell": {"a": 3.745, "c": 8.821}, "sites": [["Tl", "1a", 0, 0, 0], ["Sr", "2h", 0.5, 0.5, 0.2844], ["Mn", "1b", 0, 0, 0.5], ["O", "1c", 0.5, 0.5, 0], ["O", "2e", 0, 0.5, 0.5], ["O", "2g", 0, 0, 0.2378]], "relaxed_in": "r²SCAN+U (U = 1.7 eV on Mn)", "starting_structure": "a calculated one, made by putting other elements into a structure from the Materials Project or the Crystallography Open Database and relaxing it with the learned potential PET-OMat"}, "ground_state": {"method": "r²SCAN+U", "program": "dft", "energy_above_hull_meV_per_atom": 41, "magnetic_order": "antiferromagnetic"}, "notes_on_the_results": {"notes": ["Every transition is moved up by 0.89 eV, which makes the least direct gap 2.52 eV, as in HSE06. The band gap in HSE06 is 2.11 eV, and without phonons nothing is absorbed between the two.", "The transition across r²SCAN+U's least direct gap is forbidden or nearly so: its Kane energy 2|p|²/m is under 0.01 eV. The first transition at that point whose mean Kane energy is 1 eV or more lies 0.54 eV higher.", "Direct absorption that is under 1 per μm, but can still matter in a thick piece, begins at the least direct gap of 2.52 eV.", "The polarisations' onsets lie close together: their spread, from where one reaches 1 per μm to where all do, is 0.06 eV.", "Up to 10 eV, the mean ε₂, smoothed by 0.1 eV, has 5 peaks, of which the lowest in energy and the most prominent are 5.9 at 3.2 eV, 6.0 at 3.9 eV, 4.4 at 6.5 eV and 3.5 at 9.3 eV.", "The mean index rises by 0.2307 from 656 to 486 nm, for an Abbe number of 6.6, which doesn't count, since the crystal absorbs at or near those wavelengths.", "Sunlight (AM1.5G) offers 12.4 mA/cm² above the band gap of 2.11 eV, of which a film 500 nm thick on a mirror, with no reflection at its front, absorbs 2.0 by direct transitions. With only the radiative loss of a perfect absorber with that gap, a film's efficiency would be 3.2%. With so indirect a gap a real film also absorbs with a phonon's help, as silicon does, and could be far more efficient."]}, "run_times": {"this_property": ["HSE06 single point with band energies (18 atoms, 32 k-points, bands at 3 k-points, spin-polarised): 26 s on 16 vCPUs (AMD EPYC).", "r²SCAN+U single point with independent-particle optics (18 atoms, 147 k-points, 162 bands, k·p interpolation between the k-points, spin-polarised): 3.0 min on 4 vCPUs (Intel Xeon).", "r²SCAN+U single point with independent-particle optics (18 atoms, 147 k-points, 1 k-point for the optics, 56 empty bands, spin-polarised): 26 s on 4 vCPUs (AMD EPYC).", "Together these used 21 vCPU-minutes."]}}